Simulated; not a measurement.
{"formula": "Sr2Pd4In3Ge", "space_group": "P-4m2", "property": "electric field gradients and quadrupole couplings", "method": {"name": "r²SCAN", "program": "our DFT code", "known_error": "In our tests on 74 crystals, 83 quadrupole couplings of various elements lay typically 10% from the measured ones, and within 25% four times in five, though small ones can be far off."}, "notes": ["The gradients are for atoms at rest. Vzz is the tensor's principal value of largest size. A coupling is the size of eQVzz/h, for the isotope's tabulated quadrupole moment Q (Stone, IAEA, INDC(NDS)-0833, 2021). A site's number counts its element's sites in the structure's order.", "Spin–orbit coupling is left out, which can move the gradients at and beside In. In our tests it moved some heavy elements' by next to nothing, and Bi's in Bi₂Se₃ by over half."], "caution": "Some of these results are doubtful; see the notes after them.", "values": {"sites": {"Sr": {"Vzz_1e21_V_per_m2": 0.4, "asymmetry": 0.24, "isotope": "87Sr", "quadrupole_coupling_size_MHz": 2.92, "highest_NQR_line_MHz": 0.484}, "Pd1": {"Vzz_1e21_V_per_m2": 6.64, "asymmetry": 0.0, "isotope": "105Pd", "quadrupole_coupling_size_MHz": 106, "highest_NQR_line_MHz": 31.8}, "Pd2": {"Vzz_1e21_V_per_m2": 6.39, "asymmetry": 0.0, "isotope": "105Pd", "quadrupole_coupling_size_MHz": 102, "highest_NQR_line_MHz": 30.6}, "Pd3": {"Vzz_1e21_V_per_m2": 3.71, "asymmetry": 0.34, "isotope": "105Pd", "quadrupole_coupling_size_MHz": 59.2, "highest_NQR_line_MHz": 17.4}, "In1": {"Vzz_1e21_V_per_m2": 1.76, "asymmetry": 0.0, "Vzz_axis": "along c", "isotope": "115In", "quadrupole_coupling_size_MHz": 32.8, "highest_NQR_line_MHz": 5.47}, "In2": {"Vzz_1e21_V_per_m2": -3.81, "asymmetry": 0.04, "Vzz_axis": "along c (towards a neighbouring Pd)", "isotope": "115In", "quadrupole_coupling_size_MHz": 71.1, "highest_NQR_line_MHz": 11.9}, "Ge": {"Vzz_1e21_V_per_m2": -3.55, "asymmetry": 0.0, "isotope": "73Ge", "quadrupole_coupling_size_MHz": 16.8, "highest_NQR_line_MHz": 2.8}}}, "structure": {"cell": {"a": 4.703, "c": 10.249}, "sites": [["Sr", "2g", 0, 0.5, 0.2467], ["Pd", "1a", 0, 0, 0], ["Pd", "1b", 0.5, 0.5, 0], ["Pd", "2g", 0, 0.5, 0.6157], ["In", "1c", 0.5, 0.5, 0.5], ["In", "2g", 0, 0.5, 0.8757], ["Ge", "1d", 0, 0, 0.5]], "relaxed_in": "r²SCAN", "starting_structure": "a calculated one from the Alexandria database"}, "ground_state": {"method": "r²SCAN", "program": "our DFT code", "energy_above_hull_meV_per_atom": 67, "magnetic_order": "none"}, "notes_on_the_results": {"notes": ["By Löwdin's projections, In1's p orbital along the axis of Vzz holds 0.72 electrons, and the two across it 0.65 each on average; In2's p orbital along the axis of Vzz holds 0.74 electrons, and the two across it 0.69 each on average. These counts move charge from anions to cations, so they compare only between sites with like neighbours, and to about 0.03 electron. In our tests an imbalance of under 0.2 electron followed the gradient poorly.", "The gradient at Pd1, Pd2 and Pd3 is what is left of large parts that cancel. In our repeats of gradients over 0.3 × 10²¹ V/m² that passed our other checks, our DFT code's and VASP's sizes differed by over a quarter at 3 of 36 sites of Pd and 12 of 55 of Pt.", "At Sr, Pd1, Pd2, Pd3 and Ge, a coarser mesh of k-points may change the gradient by up to a quarter, or by 0.04 × 10²¹ V/m² where it is small."]}, "run_times": {"this_property": ["Our DFT code, r²SCAN single point with electric field gradients (10 atoms, 1,800 k-points): 36 s on 16 vCPUs (AMD EPYC).", "Our DFT code, r²SCAN single point with electric field gradients (10 atoms, 784 k-points): 53 s on 4 vCPUs (AMD EPYC).", "Our DFT code, r²SCAN single point (10 atoms, 384 k-points): 43 s on 4 vCPUs (AMD EPYC).", "Together these used 16 vCPU-minutes."]}}